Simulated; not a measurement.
{"formula": "VMoF6", "space_group": "R-3", "property": "electronic permittivity and Born charges", "method": {"name": "HSE06 perturbation theory, with the ions held, on the structure from r²SCAN+U (U = 1 eV on V and 2.7 eV on Mo), in its magnetic order", "program": "dft", "known_error": "In our tests of HSE06 on 15 magnetic insulators, beside four in which it gave no value or didn't finish, the electronic permittivity was typically 6% from the measured one, and no crystal's mean error was much over 10%, except in two compounds of Eu, whose values were 20 and 51% too high, but no tested crystal had a moment on a 4d or 5d metal."}, "notes": ["The indices and the reflectance, at normal incidence, hold well below the gap and above the vibrations, and the polarisability is by Clausius and Mossotti's relation. A single permittivity is a mean over directions, and the single index and the reflectance follow from the mean electronic permittivity. The principal indices are listed lowest first, and the birefringence is their spread.", "Tensors have x along a and y in the plane of a and b, and a Born tensor is that of the atom at its site's listed position, with a row for each direction of the field.", "The structure's stability wasn't tested in HSE06.", "The remaining notes are on the crystal's structure and ground state.", "The gap in r²SCAN+U may be too narrow, but a U on Mo or W can also open a gap in a crystal that is really a metal.", "r²SCAN+U can choose the wrong magnetic order, or give one to a crystal that really has none."], "values": {"electronic_permittivity": 2.7, "refractive_index": 1.64, "principal_refractive_indices": [1.634, 1.634, 1.663], "birefringence": 0.029, "reflectance_below_the_gap": 0.059, "electronic_polarisability_Å3_per_formula_unit": 9.12, "electronic_permittivity_tensor": [[2.67, 0, 0], [0, 2.67, 0], [0, 0, 2.76]], "born_charges_e": [{"site": "V", "mean": 3.76, "tensor": [[3.65, 0.55, 0], [-0.55, 3.65, 0], [0, 0, 3.98]]}, {"site": "Mo", "mean": 3.45, "tensor": [[3.43, -0.36, 0], [0.36, 3.43, 0], [0, 0, 3.5]]}, {"site": "F", "mean": -1.2, "tensor": [[-1.45, -0.52, 0.78], [-0.46, -0.91, 0.43], [0.79, 0.47, -1.25]]}]}, "structure": {"cell": {"a": 5.121, "c": 13.947}, "sites": [["V", "3a", 0, 0, 0], ["Mo", "3b", 0, 0, 0.5], ["F", "18f", 0.0134, 0.3718, 0.748]], "relaxed_in": "r²SCAN+U (U = 1 eV on V and 2.7 eV on Mo)", "starting_structure": "a guess, made by putting other elements into another crystal's structure, and relaxing or resizing it with learned potentials"}, "ground_state": {"method": "r²SCAN+U", "program": "dft", "energy_above_hull_meV_per_atom": 0, "magnetic_order": "ferromagnetic"}, "run_times": {"this_property": ["HSE06 single point (8 atoms, 50 k-points, spin-polarised): 57 s on 16 vCPUs (Intel Xeon).", "HSE06 DFPT permittivity and Born charges with their ground state (8 atoms, 50 k-points, further k-points of its own for the field's response, spin-polarised): 1.9 min on 16 vCPUs (Intel Xeon).", "Together these used 45 vCPU-minutes."]}}